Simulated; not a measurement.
{"material": "amorphous Si₅₉B₃₁Ti₁₀ oxide", "nominal_atomic_percent": {"B": 10.9, "O": 64.85, "Si": 20.74, "Ti": 3.51}, "how_its_cells_were_made": "The learned potential PET-MAD-S 1.6 cooled 6 melts of about 100 atoms (starting temperature 4200 to 4500 K) at 120 K/ps, with its pressure corrected to DFT's, to 45% of their starting temperature, and then to 300 K in a few ps. VASP, in r²SCAN+rVV10 without spin, then relaxed each glass's atoms and volume at 0 K. Springs kept the hot anions from pairing. So fast a quench leaves more disorder than a real glass has, and the composition may really crystallise or unmix.", "caution": "Some of these results are doubtful; see the notes after them.", "cells": 6, "density": {"method": "The volume that VASP's r²SCAN+rVV10 gave after the learned potential's quench.", "known_error": "It was 4% from the measured density (root mean square) in 45 oxide glasses and dense films.", "caution": "Some of these results are doubtful; see the notes after them.", "g_per_cm3": 2.12, "notes_on_the_results": {"caution": ["In cell 4, 13% of the volume lies over 2.2 Å from any atom, where silica's cells have under 10%. Such holes can put the density, the conductivity and the dielectric constants far under a dense film's."]}}, "thermal_conductivity": {"method": "Calculated by the harmonic theory of Allen and Feldman, in r²SCAN+rVV10 without spin, by our plane-wave PAW DFT code. That relaxed each cell's atoms again at its volume, to 0.003 eV/Å, and found its force constants by perturbation theory, at 500 eV and Γ. They were interpolated to 4×4×4 wavevectors, with the long-ranged forces of the Born charges. A mode's diffusivity sums its couplings to the others by the heat flux, and we gave that sum's delta function a Gaussian's standard deviation of 1.6 meV, which is four spacings of the lower half of the modes. The modes have Bose–Einstein statistics, and the structure is frozen at every temperature. Anharmonicity, the long free paths of sound waves, any electrons' heat and a film's interfaces are left out.", "known_error": "It usually reads low, and it failed its check on films. For about 55 bulk oxide glasses at room temperature, it gave a median 0.8 of the measured value, and 0.65 to 1.1 for eight in ten. About a quarter of those were measured as diffusivities, which we multiplied by our own heat capacities. For 19 oxide and nitride films the median was 0.8 too, but that range was 0.5 to 1.6, and it predicted the changes between one laboratory's films no better than assuming none. In–Zn and In–Ga–Zn oxides read 0.45 to 0.75, and no oxide of Hf or Zr could be checked. Other temperatures are nearly unchecked, and the cold values can be much lower still, as Si₃N₄'s was at 100 K.", "numerical_tests": "In tests on three to fourteen oxide cells each, other k-points, a higher cutoff or HSE06 moved the value at 300 K by under 2%. Twice the atoms moved Al₂O₃'s by 2%, and SiO₂'s by −1 ± 8%. VASP's force constants, with our own sum, agreed within 3% in two cells.", "at_300_k_w_per_m_k": 0.737, "its_standard_error_over_the_cells": 0.03, "by_cell_at_300_k_w_per_m_k": {"1": 0.834, "2": 0.801, "3": 0.694, "4": 0.634, "5": 0.681, "6": 0.781}, "thermal_diffusivity_at_300_k_mm2_per_s": 0.46, "by_temperature_w_per_m_k": {"100 K": 0.387, "150 K": 0.521, "200 K": 0.615, "250 K": 0.684, "300 K": 0.737, "400 K": 0.813, "500 K": 0.863, "600 K": 0.896}}, "minimum_thermal_conductivity": {"method": "Cahill and Pohl's formula, for comparison, with the speeds of sound from Voigt's averages of VASP's r²SCAN+rVV10 elastic constants. For those a learned potential proposed how the ions follow a strain.", "known_error": "For about 75 oxides and nitrides, the value at 300 K was a median 1.0 times the measured one, and 0.7 to 1.6 for eight in ten. Such cells' Young's moduli average about a fifth under the measured ones, so the speeds are probably a tenth low.", "longitudinal_and_transverse_speeds_km_per_s": [4.92, 2.9], "at_300_k_w_per_m_k": 0.89, "at_high_temperature_w_per_m_k": 0.98}, "thermodynamics": {"method": "Our harmonic sums over the same r²SCAN+rVV10 modes of our DFT code, at constant volume.", "known_error": "They weren't checked against measurements. They leave out anharmonicity, expansion, the glass transition and the configurational entropy.", "heat_capacity_j_per_g_k": {"100 K": 0.286, "150 K": 0.432, "200 K": 0.557, "250 K": 0.664, "300 K": 0.756, "400 K": 0.9, "500 K": 1.0, "600 K": 1.07}, "vibrational_entropy_at_300_k_j_per_k_and_mole_of_atoms": 14.5, "zero_point_energy_mev_per_atom": 109.0}, "vibrations": {"method": "Our sums over the same harmonic r²SCAN+rVV10 modes and Allen–Feldman diffusivities of our DFT code, with the cells pooled. A participation ratio is 1 where all atoms share a mode's energy equally.", "known_error": "They weren't checked against measurements. In four cells of various glasses, VASP's wavenumbers agreed within about 5 cm⁻¹ (root mean square). So small a cell describes the lowest band poorly, and overstates a localised mode's participation ratio.", "columns": ["per cent of the modes", "their mean diffusivity in mm²/s", "per cent of the conductivity at 300 K", "their mean participation ratio at Γ", "per cent of the infrared intensity at Γ, by the Born charges of every cell"], "by_wavenumber_per_cm": {"0 to 100": [7.7, 0.782, 22.5, 0.46, 0.0], "100 to 200": [11.2, 0.657, 26.6, 0.45, 0.2], "200 to 300": [11.0, 0.508, 18.8, 0.43, 0.6], "300 to 400": [11.2, 0.403, 13.5, 0.44, 3.4], "400 to 500": [9.7, 0.301, 7.6, 0.4, 6.3], "500 to 600": [5.8, 0.225, 2.9, 0.33, 3.0], "600 to 700": [7.5, 0.241, 3.2, 0.26, 3.9], "700 to 800": [5.9, 0.242, 2.0, 0.28, 4.1], "800 to 900": [5.4, 0.128, 0.8, 0.18, 7.2], "900 to 1000": [5.0, 0.129, 0.5, 0.15, 14.0], "1000 to 1100": [5.5, 0.157, 0.5, 0.15, 18.8], "1100 to 1200": [6.2, 0.221, 0.6, 0.18, 12.9], "1200 to 1300": [2.1, 0.165, 0.1, 0.09, 6.8], "1300 to 1400": [3.3, 0.222, 0.2, 0.1, 12.1], "1400 to 1500": [2.2, 0.215, 0.1, 0.07, 6.2], "1500 to 1600": [0.2, 0.071, 0.0, 0.03, 0.3], "2000 to 2100": [0.1, 0.008, 0.0, 0.02, 0.2]}}, "dielectric_response": {"method": "Perturbation theory in r²SCAN+rVV10 by our DFT code, on a shifted 2×2×2 mesh, with the ions' part from the harmonic modes at Γ. One soft mode can dominate that part in a cell, so these are medians over every cell.", "known_error": "These weren't themselves checked against measurements. In 356 oxide cells both constants were a median 2% above those of a method in VASP, whose static constant erred by about 25% against measured oxides. That one was 1.6 to 1.8 times too high for five of nine films with much La or Zr, and only 0.4 to 0.6 of the four highest measured constants, those of Nb₂O₅, SrTa₂O₆, LaLuO₃ and a bismuth borate.", "electronic_dielectric_constant": 2.27, "static_dielectric_constant": 4.12, "mean_born_charges_e": {"B": 2.26, "O": -1.64, "Si": 3.32, "Ti": 3.62}}, "notes_on_the_results": {"caution": ["In these cells, as last relaxed in r²SCAN+rVV10 by our DFT code, boron has only two neighbours within 2 Å at 1 of 66 sites. The learned potential's fast quench often leaves such atoms, which a real glass needn't have. In r²SCAN+rVV10, cells with them typically have a harmonic mode at 1,800 to 2,100 cm⁻¹, which cells without them lack."]}, "run_times": ["r²SCAN+rVV10 relaxation, perturbation theory with a field and Allen–Feldman sums in our DFT code, 6 runs (97 to 102 atoms): 389 to 1,244 s each on 16 vCPUs (AMD EPYC)."]}